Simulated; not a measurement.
{"material": "amorphous SiO₂/largely crystalline HfO₂ with an oxide layer of 75% Sn and 25% Mg", "family": "dipole layers between amorphous silica and largely crystalline hafnia", "design": {"dopant": "Sn", "codopant": "Mg", "share": 25}, "added_cations_1e14_per_cm2": {"Mg": 1.81, "Sn": 5.44}, "method": "Learned potentials made this structure. NEP89 quenched the two films, and PET-MAD relaxed them, and then, with every mass set to 25 u, melted the middle of the stack at 5000 K, held it at 3200 K for 4.5 ps, cooled it to 1400 K in 9 ps and then to 100 K, and relaxed it. r²SCAN at 500 eV (PAW, Γ point, dipole correction) then relaxed it for up to 12 steps, towards 0.12 eV/Å. Atoms tagged 0 stayed where the potentials put them, and those tagged 2 moved as one body. The undoped stacks' and crystalline oxides' values were calculated beforehand in the DFT code, with the same PAW files. A threshold shift is the vacuum step of a blank, which is the same stack with a layer of HfO₂, less this stack's.", "check_against_measurements": "This method missed its check: for six elements, differences between mean shifts were 0.32 V off, where 0.25 was allowed and predicting no change gives 0.44. That supports a large change's direction, and not its size. The other quantities are unchecked. No measured shift was compared for Sn.", "limits": "There is no silicon channel, gate metal or fixed charge, and the layer was put at the interface by hand. The potentials have no explicit long-range electrostatics. PET-MAD's energies favour large dipoles more than r²SCAN's do, so it probably exaggerates differences between layers. The slab's free faces can set its gap. The melt's height is fixed by an assumed volume for each oxide, which the added thickness mostly repeats.", "note": "This is one small glass. Its step scatters from glass to glass by 0.6 to 1.2 V, depending on the layer, so only the mean of many is a prediction. A state's shares are as the DFT code divides it among the atoms, and another division would give other shares.", "zero_of_the_shifts": "The blank only adds HfO₂ to HfO₂, which should shift nothing, yet its vacuum step lies 0.26 ± 0.05 V from that of the stack with no layer, for an unknown cause. So the zero of these shifts is unsure by about that much, and those from the blank were mostly more negative than the measured ones. This layer's mean shift is negative from the blank and positive from the stack with no layer, so the calculation doesn't show which way it moves a threshold.", "threshold_shift_of_all_cells_V": {"mean": -0.098, "standard_error": 0.077, "cells": 116, "mean_from_the_stack_with_no_layer": 0.179}, "r2SCAN": {"vacuum_step_hafnia_less_silica_eV": -1.363, "slab_gap_eV": 2.72, "highest_filled_state_shares": {"O": 0.96, "Si": 0.0, "Hf": 0.04, "Sn": 0.0, "Mg": 0.0}, "lowest_empty_state_shares": {"O": 0.58, "Si": 0.02, "Hf": 0.04, "Sn": 0.36, "Mg": 0.01}, "threshold_shift_V": -0.636, "largest_force_left_eV_per_angstrom": 2.942, "dopants": {"Mg": {"effective_coordination_number": 4.5, "oxygen_bond_angstrom": 2.011, "share_of_its_oxygens_on_Si": 0.2, "share_of_its_oxygens_on_Hf": 0.7}, "Sn": {"effective_coordination_number": 5.3, "oxygen_bond_angstrom": 2.061, "share_of_its_oxygens_on_Si": 0.31, "share_of_its_oxygens_on_Hf": 0.72}}, "Si_O_Si_bridges": 43, "oxygens_on_one_Si": 11, "O_O_bonds": 0}, "HSE06_on_that_structure": {"vacuum_step_hafnia_less_silica_eV": -1.448, "slab_gap_eV": 3.809}, "structure_from_the_learned_potentials": {"cell_angstrom": [10.5, 10.5, 29.0], "elements": "O O O O Si O O Si O O O Si O O Si O O Si O O O O O O O O O O Si O Si O Si O O Si O Si O O O O Si O Si O O Si O O Si Si Si O O Si O O O O O Si Si O Si Si O Si Si Si O O O O O O O O O O O Hf Hf O Hf Hf O O O O O O O O O O O O O Hf O Hf O Hf O O O Hf O O O O Hf O O O O O Hf O Hf O Hf Hf Hf Hf Hf Hf Hf Hf O O O Hf Hf O O Hf O O O Hf O Hf O O O O Sn O O O Sn Mg Mg O Sn O O Sn O O O Sn Sn O", "tags": "1011110101001111001100110100100110001000100101010101011100000001010010011121111122212121112221212222221212111222111122121121111121221222222211121111111111111111111111", "positions_angstrom": [[1.534, 2.06, 9.901], [8.316, 8.392, 5.523], [1.001, 4.899, 14.877], [2.343, 0.64, 11.916], [2.765, 1.902, 10.995], [7.612, 2.798, 11.861], [6.318, 6.711, 5.345], [4.361, 3.656, 12.844], [1.421, 1.264, 5.599], [6.554, 0.716, 10.231], [6.534, 1.057, 6.024], [5.37, 5.598, 6.036], [4.602, 9.401, 10.388], [4.381, 5.128, 9.642], [0.199, 5.318, 16.294], [10.219, 3.41, 12.52], [9.181, 1.003, 5.665], [1.27, 0.757, 8.896], [0.139, 9.763, 12.492], [9.148, 1.264, 10.956], [0.269, 9.429, 5.8], [5.67, 9.144, 5.832], [9.793, 6.61, 16.023], [3.294, 7.458, 9.186], [2.613, 5.385, 7.64], [6.616, 6.361, 10.388], [7.86, 4.992, 8.201], [8.038, 2.604, 7.382], [5.232, 5.721, 10.898], [3.978, 0.631, 5.8], [2.709, 4.539, 6.256], [9.17, 6.236, 10.094], [3.627, 8.128, 10.655], [3.137, 3.019, 6.553], [5.168, 0.045, 8.097], [8.206, 8.943, 8.424], [1.079, 10.009, 9.882], [0.126, 0.5, 6.182], [1.202, 4.577, 5.663], [2.591, 0.856, 7.969], [3.081, 3.222, 11.883], [9.595, 8.329, 7.845], [6.825, 8.054, 6.106], [4.379, 6.97, 11.523], [2.78, 1.459, 6.468], [4.111, 1.504, 10.149], [8.992, 4.563, 5.861], [7.988, 7.142, 10.762], [10.44, 6.802, 5.871], [4.995, 2.278, 13.405], [10.389, 5.257, 6.344], [1.366, 9.865, 11.531], [3.793, 6.082, 8.48], [8.062, 7.282, 12.362], [9.426, 3.668, 9.985], [7.554, 1.153, 11.402], [3.939, 5.173, 5.368], [8.042, 10.459, 7.858], [7.034, 8.044, 7.735], [0.086, 0.824, 7.795], [4.993, 6.322, 7.437], [9.786, 8.22, 6.23], [7.77, 4.099, 6.851], [8.076, 8.626, 10.014], [9.235, 4.966, 9.07], [5.069, 0.288, 9.705], [6.305, 4.276, 6.193], [5.329, 0.082, 6.474], [9.244, 2.878, 11.377], [7.97, 1.132, 6.746], [10.423, 5.112, 7.978], [2.333, 8.533, 11.512], [4.672, 7.021, 19.959], [5.674, 8.537, 14.404], [5.816, 6.944, 23.601], [4.728, 8.662, 17.893], [4.744, 3.419, 20.042], [7.249, 3.465, 19.815], [9.916, 10.424, 20.007], [1.829, 3.544, 19.365], [8.578, 1.692, 21.839], [1.858, 8.689, 23.227], [4.444, 10.441, 22.128], [1.553, 1.963, 14.741], [9.692, 3.442, 22.128], [8.425, 7.183, 17.4], [5.856, 5.187, 21.645], [4.63, 1.521, 18.203], [1.892, 0.012, 19.726], [1.326, 5.568, 17.459], [8.257, 6.938, 23.653], [3.006, 10.44, 23.652], [3.329, 5.191, 21.84], [4.635, 10.276, 20.019], [0.565, 6.942, 23.599], [7.112, 6.955, 19.07], [5.816, 3.44, 23.603], [0.608, 8.688, 21.642], [3.006, 3.44, 23.655], [1.857, 5.19, 23.227], [8.257, 10.44, 23.652], [7.11, 8.689, 23.229], [3.959, 4.689, 14.034], [1.858, 1.688, 23.228], [9.701, 8.734, 18.049], [0.606, 5.191, 21.641], [6.813, 4.522, 17.604], [3.34, 6.978, 18.109], [1.965, 6.795, 19.617], [3.329, 1.692, 21.839], [8.58, 8.69, 21.838], [8.577, 5.191, 21.837], [5.693, 9.593, 16.045], [4.046, 3.376, 16.38], [3.771, 10.357, 16.169], [7.346, 0.42, 12.815], [8.257, 3.442, 23.655], [5.856, 1.682, 21.645], [5.4, 4.87, 16.122], [0.606, 1.681, 21.643], [6.005, 5.115, 19.465], [2.174, 1.523, 17.612], [7.109, 1.688, 23.229], [0.827, 1.77, 19.414], [0.718, 8.64, 19.496], [0.565, 5.278, 19.448], [6.056, 1.695, 19.543], [3.115, 1.73, 15.859], [4.443, 3.441, 22.132], [8.575, 3.391, 18.224], [3.006, 6.94, 23.653], [5.857, 8.688, 21.645], [2.139, 8.678, 17.964], [9.694, 10.441, 22.126], [7.109, 5.19, 23.23], [3.329, 8.69, 21.838], [0.566, 3.442, 23.597], [4.444, 6.942, 22.128], [5.816, 10.441, 23.601], [0.565, 10.44, 23.599], [9.298, 5.392, 18.284], [3.359, 10.363, 18.342], [6.264, 0.834, 15.525], [9.694, 6.941, 22.126], [8.58, 9.053, 14.889], [7.433, 1.647, 18.017], [4.447, 5.199, 18.168], [9.894, 1.607, 18.0], [8.618, 10.477, 18.349], [7.259, 9.145, 17.396], [5.412, 4.522, 11.932], [6.65, 3.891, 14.922], [10.468, 3.077, 14.505], [9.228, 10.356, 13.641], [3.553, 3.333, 18.414], [9.837, 3.864, 16.337], [6.91, 2.083, 14.17], [7.157, 10.295, 19.778], [8.958, 1.753, 14.436], [7.447, 7.682, 14.206], [10.022, 7.018, 20.093], [9.887, 3.409, 19.92], [7.014, 6.646, 15.9], [2.7, 6.34, 14.33], [6.001, 8.633, 19.536], [3.845, 6.451, 16.108]]}, "structure_after_r2SCAN": {"cell_angstrom": [10.5, 10.5, 29.0], "elements": "O O O O Si O O Si O O O Si O O Si O O Si O O O O O O O O O O Si O Si O Si O O Si O Si O O O O Si O Si O O Si O O Si Si Si O O Si O O O O O Si Si O Si Si O Si Si Si O O O O O O O O O O O Hf Hf O Hf Hf O O O O O O O O O O O O O Hf O Hf O Hf O O O Hf O O O O Hf O O O O O Hf O Hf O Hf Hf Hf Hf Hf Hf Hf Hf O O O Hf Hf O O Hf O O O Hf O Hf O O O O Sn O O O Sn Mg Mg O Sn O O Sn O O O Sn Sn O", "tags": "1011110101001111001100110100100110001000100101010101011100000001010010011121111122212121112221212222221212111222111122121121111121221222222211121111111111111111111111", "positions_angstrom": [[1.518, 2.049, 9.912], [8.316, 8.392, 5.523], [0.806, 4.777, 14.538], [2.338, 0.64, 11.935], [2.772, 1.866, 10.97], [7.752, 2.498, 11.907], [6.318, 6.711, 5.345], [4.529, 3.59, 12.64], [1.421, 1.264, 5.599], [6.556, 0.632, 10.204], [6.534, 1.057, 6.024], [5.37, 5.598, 6.036], [4.665, 9.328, 10.403], [4.413, 5.1, 9.602], [-0.012, 5.124, 16.174], [10.411, 3.029, 12.333], [9.181, 1.003, 5.665], [1.27, 0.757, 8.896], [0.196, 9.68, 12.482], [9.192, 1.1, 10.679], [0.269, 9.429, 5.8], [5.67, 9.144, 5.832], [9.773, 6.467, 15.638], [3.303, 7.429, 9.228], [2.613, 5.385, 7.64], [6.677, 6.376, 10.32], [7.86, 4.992, 8.201], [8.038, 2.604, 7.382], [5.313, 5.679, 10.812], [3.978, 0.631, 5.8], [2.709, 4.539, 6.256], [9.253, 6.246, 10.063], [3.692, 8.061, 10.689], [3.137, 3.019, 6.553], [5.168, 0.045, 8.097], [8.206, 8.943, 8.424], [1.134, 10.0, 9.89], [0.126, 0.5, 6.182], [1.202, 4.577, 5.663], [2.591, 0.856, 7.969], [3.179, 3.189, 11.81], [9.595, 8.329, 7.845], [6.825, 8.054, 6.106], [4.475, 6.892, 11.528], [2.78, 1.459, 6.468], [4.107, 1.424, 10.148], [8.992, 4.563, 5.861], [8.053, 7.134, 10.671], [10.44, 6.802, 5.871], [5.107, 2.228, 13.308], [10.389, 5.257, 6.344], [1.43, 9.82, 11.522], [3.793, 6.082, 8.48], [8.237, 7.196, 12.277], [9.356, 3.636, 9.956], [7.676, 0.876, 11.299], [3.939, 5.173, 5.368], [8.042, 10.459, 7.858], [7.034, 8.044, 7.735], [0.086, 0.824, 7.795], [4.993, 6.322, 7.437], [9.786, 8.22, 6.23], [7.77, 4.099, 6.851], [8.107, 8.649, 10.02], [9.235, 4.966, 9.07], [5.069, 0.218, 9.694], [6.305, 4.276, 6.193], [5.329, 0.082, 6.474], [9.338, 2.664, 11.222], [7.97, 1.132, 6.746], [10.423, 5.112, 7.978], [2.42, 8.516, 11.548], [5.051, 6.94, 19.709], [5.683, 8.517, 14.167], [6.113, 6.829, 23.326], [5.014, 8.587, 17.675], [5.043, 3.284, 19.748], [7.542, 3.337, 19.578], [10.225, 10.284, 19.72], [2.124, 3.449, 19.112], [8.875, 1.577, 21.564], [2.155, 8.574, 22.953], [4.742, 10.326, 21.853], [2.051, 2.18, 14.653], [9.989, 3.327, 21.853], [8.597, 7.332, 16.99], [6.153, 5.072, 21.37], [4.928, 1.446, 17.785], [2.168, -0.078, 19.506], [1.515, 5.261, 16.921], [8.554, 6.823, 23.379], [3.303, 10.325, 23.377], [3.626, 5.076, 21.565], [4.964, 10.233, 19.709], [0.862, 6.827, 23.325], [7.436, 6.862, 18.701], [6.113, 3.325, 23.328], [0.905, 8.573, 21.368], [3.303, 3.325, 23.381], [2.154, 5.075, 22.953], [8.554, 10.324, 23.377], [7.407, 8.574, 22.954], [4.229, 4.765, 13.726], [2.155, 1.573, 22.953], [9.965, 8.69, 17.706], [0.903, 5.076, 21.366], [7.193, 4.416, 17.399], [3.718, 6.901, 17.968], [2.274, 6.552, 19.296], [3.626, 1.576, 21.564], [8.877, 8.574, 21.564], [8.874, 5.076, 21.563], [5.847, 9.506, 15.84], [4.087, 3.516, 16.121], [3.897, 10.097, 15.981], [7.519, 0.098, 12.699], [8.554, 3.327, 23.38], [6.153, 1.567, 21.371], [5.929, 4.836, 16.005], [0.903, 1.566, 21.369], [6.342, 5.009, 19.259], [2.516, 1.44, 17.377], [7.406, 1.573, 22.955], [1.131, 1.649, 19.159], [0.944, 8.52, 19.248], [0.852, 5.14, 19.221], [6.3, 1.589, 19.262], [3.66, 1.568, 15.643], [4.74, 3.326, 21.857], [8.883, 3.22, 17.971], [3.303, 6.825, 23.378], [6.154, 8.573, 21.37], [2.44, 8.554, 17.833], [9.992, 10.326, 21.852], [7.406, 5.075, 22.955], [3.626, 8.575, 21.563], [0.863, 3.327, 23.322], [4.741, 6.827, 21.854], [6.113, 10.326, 23.326], [0.862, 10.325, 23.325], [9.786, 5.233, 17.742], [3.59, 10.255, 18.136], [6.064, 0.874, 15.294], [9.991, 6.826, 21.851], [8.424, 8.804, 14.949], [7.705, 1.534, 17.746], [4.812, 5.086, 17.965], [10.208, 1.488, 17.746], [8.9, 10.415, 18.148], [7.401, 9.138, 17.287], [5.632, 4.385, 11.727], [6.884, 3.651, 14.782], [10.632, 2.724, 14.312], [9.288, 10.037, 13.664], [3.823, 3.252, 18.191], [9.817, 3.579, 16.004], [7.121, 1.89, 13.923], [7.487, 10.256, 19.613], [9.125, 1.419, 14.365], [7.35, 7.542, 13.937], [10.29, 6.879, 19.771], [10.18, 3.312, 19.634], [6.968, 6.541, 15.676], [2.76, 5.055, 15.283], [6.382, 8.581, 19.271], [4.076, 6.353, 16.004]]}, "run_times": ["melt and quench of 2 cells with the learned potential PET-MAD, 64 runs (166 atoms): 2,126 to 6,181 s each on 4 vCPUs (AMD EPYC, Intel Xeon).", "r²SCAN relaxation, 127 runs (166 atoms): 137 to 1,280 s each on 16 vCPUs (AMD EPYC, Intel Xeon).", "HSE06 single point, 4 runs (166 atoms): 487 to 764 s each on 16 vCPUs (AMD EPYC, Intel Xeon)."]}